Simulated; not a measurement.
{"material": "amorphous Si₄₄H₃₀C₁₉O₇ at 2.209 g/cm³", "nominal_atomic_percent": {"C": 19.0, "H": 30.0, "O": 7.0, "Si": 44.0}, "how_its_cells_were_made": "Learned potentials (NEPs) cooled 6 melts of about 126 atoms (starting temperature 3100 to 3600 K) at 6.7 to 31 K/ps, at the stated density. Of several coolings of each, the amorphous one of lowest energy was annealed by the learned potential PET-MAD. The amorphous ones were 1 from NEP89 and 5 from the NEP fitted to PBEsol. VASP, in r²SCAN+rVV10 without spin, then relaxed each glass's atoms at 0 K. Springs hindered gas molecules from forming while it was hot, and O from bonding to C or H. The density is an input. So fast a quench leaves far more dangling bonds than a real film has, and the composition may really crystallise or unmix.", "cell": "Number 5 of 6. One cell's values scatter about the glass's.", "atoms_in_the_cell": {"C": 24, "H": 38, "O": 9, "Si": 56}, "structure": {"method": "A learned potential's quench, last relaxed in r²SCAN+rVV10 by our DFT code.", "cubic_cell_side_angstrom": 11.538, "positions_angstrom": {"C": [[1.96, 7.89, 7.73], [0.44, 8.9, 0.38], [0.22, 7.16, 4.88], [10.47, 0.1, 2.76], [0.74, 5.46, 7.38], [9.57, 7.61, 10.31], [9.69, 5.07, 5.76], [0.34, 0.43, 11.36], [9.35, 10.47, 11.45], [0.78, 4.2, 4.5], [9.62, 1.79, 0.08], [10.26, 7.67, 7.2], [11.52, 9.53, 9.24], [0.42, 6.08, 1.88], [3.48, 3.32, 3.19], [0.45, 2.93, 1.74], [2.9, 6.28, 3.41], [0.54, 3.24, 10.14], [0.69, 6.3, 10.3], [7.37, 5.76, 10.58], [9.9, 4.79, 0.22], [5.32, 5.56, 1.53], [9.76, 5.05, 8.86], [2.69, 4.57, 0.42]], "H": [[8.85, 9.55, 8.56], [8.26, 2.46, 7.35], [5.47, 1.41, 3.49], [3.5, 0.59, 2.48], [3.55, 8.92, 5.81], [2.73, 0.08, 5.82], [7.54, 9.9, 3.89], [7.05, 3.88, 2.76], [6.21, 10.12, 1.24], [5.06, 2.01, 1.22], [9.52, 0.65, 6.55], [7.23, 6.31, 6.0], [3.99, 7.82, 9.96], [5.18, 10.31, 3.69], [6.06, 8.82, 5.41], [8.52, 2.01, 2.56], [3.65, 9.09, 3.8], [5.02, 1.82, 10.22], [6.12, 7.57, 3.35], [7.14, 0.56, 0.18], [1.65, 1.29, 8.71], [10.55, 1.21, 8.98], [7.28, 2.37, 4.63], [4.91, 10.87, 6.9], [5.96, 6.07, 8.23], [6.43, 8.2, 9.25], [6.69, 10.03, 9.01], [2.6, 7.18, 0.53], [10.83, 3.1, 7.26], [4.3, 8.0, 2.02], [4.73, 7.81, 7.56], [7.93, 11.01, 2.14], [8.91, 7.55, 4.63], [8.49, 10.11, 5.84], [0.7, 0.87, 6.81], [8.37, 3.16, 10.09], [8.32, 0.51, 4.44], [1.49, 1.56, 3.93]], "O": [[9.91, 4.47, 3.01], [7.23, 3.57, 0.63], [3.16, 3.18, 9.44], [2.61, 1.75, 0.3], [8.09, 0.58, 9.4], [3.22, 5.68, 9.25], [1.94, 3.14, 7.12], [10.06, 2.38, 4.56], [5.17, 4.22, 10.55]], "Si": [[1.71, 4.49, 6.15], [11.35, 10.76, 4.34], [9.97, 6.92, 5.46], [4.81, 1.08, 8.95], [2.17, 0.18, 11.46], [8.75, 3.36, 0.13], [0.52, 7.19, 6.74], [2.3, 9.39, 0.83], [8.91, 6.38, 11.54], [0.55, 8.65, 3.78], [1.76, 6.28, 8.78], [8.07, 4.48, 9.31], [10.2, 9.43, 7.9], [10.62, 4.58, 7.32], [4.08, 9.08, 10.75], [11.04, 4.83, 10.21], [3.27, 10.9, 9.51], [2.77, 8.24, 2.98], [6.18, 8.91, 0.36], [1.34, 11.22, 6.19], [4.53, 3.7, 4.83], [8.85, 7.89, 1.99], [11.41, 7.98, 10.38], [1.76, 2.76, 8.72], [3.55, 7.72, 6.68], [6.79, 11.45, 8.58], [5.14, 2.23, 6.81], [1.59, 2.94, 3.36], [8.49, 8.86, 11.26], [7.81, 4.94, 5.81], [5.65, 7.27, 1.96], [1.61, 3.08, 0.27], [1.09, 5.92, 3.68], [9.29, 6.88, 8.6], [6.28, 10.07, 4.65], [4.39, 1.79, 2.52], [9.79, 10.8, 6.09], [6.11, 0.1, 6.37], [6.93, 6.83, 9.06], [6.19, 4.84, 0.16], [11.15, 10.34, 10.98], [3.52, 5.8, 5.22], [6.78, 3.71, 4.18], [11.19, 7.87, 1.8], [9.26, 1.29, 3.62], [11.05, 1.26, 1.32], [9.24, 10.38, 1.82], [11.02, 1.7, 10.3], [8.45, 0.46, 11.01], [10.46, 3.98, 4.48], [3.61, 4.47, 10.33], [1.59, 9.72, 8.21], [7.12, 3.44, 7.45], [10.93, 4.56, 1.73], [1.62, 6.08, 0.42], [3.71, 4.95, 2.12]]}}, "density": {"method": "It's an input.", "g_per_cm3": 2.21}, "pressure": {"method": "The static pressure at that density, in r²SCAN+rVV10 by our DFT code.", "known_error": "It was within 1.5 GPa of VASP's in 19 films. It depends on the quench, and isn't a prediction of a deposited film's stress.", "gpa": -0.6}, "thermal_conductivity": {"method": "Calculated by the harmonic theory of Allen and Feldman, in r²SCAN+rVV10 without spin, by our plane-wave PAW DFT code. That relaxed the cell's atoms again at its volume, to 0.003 eV/Å, and found its force constants by perturbation theory, at 500 eV and the k-point (¼, ¼, ¼). They were interpolated to 4×4×4 wavevectors, with the long-ranged forces of the Born charges. A mode's diffusivity sums its couplings to the others by the heat flux, and we gave that sum's delta function a Gaussian's standard deviation of 1.5 meV, which is four spacings of the lower half of the modes. The modes have Bose–Einstein statistics, and the structure is frozen at every temperature. Anharmonicity, the long free paths of sound waves, any electrons' heat and a film's interfaces are left out.", "known_error": "It failed its check, and can read far too low. For 17 films of silicon nitride, silicon and carbon at room temperature, it gave a median 0.7 of the measured value, and 0.4 to 1.0 for eight in ten. It told them apart no better than one constant does. Hydrogenated silicon came out at a third of the measured value, and a bulk diamond-like carbon at under a tenth. Three carbon films read 0.8 to 1.5 at room temperature, and 0.4 to 0.9 at 100 K.", "cautions": ["Some of these results are doubtful; see the notes after them."], "at_300_k_w_per_m_k": 0.692, "along_x_y_and_z_at_300_k_w_per_m_k": [0.64, 0.667, 0.768], "by_temperature_w_per_m_k": {"100 K": 0.329, "150 K": 0.472, "200 K": 0.57, "250 K": 0.641, "300 K": 0.692, "400 K": 0.758, "500 K": 0.797, "600 K": 0.822}, "notes_on_the_results": {"cautions": ["In this cell, halving or doubling the Gaussian changes the value at 100 K by 10%."]}}, "dielectric_response": {"method": "Perturbation theory in r²SCAN+rVV10 by our DFT code, on a shifted 2×2×2 mesh, with the ions' part from the harmonic modes at Γ. One soft mode can dominate that part in a cell.", "known_error": "These weren't checked against measurements, and defect levels in a quenched cell's gap can inflate them. In 16 cells the electronic constant was a median 7% above that of a method in VASP, and the static one 11%.", "electronic_dielectric_constant": 6.38, "static_dielectric_constant": 8.92, "mean_born_charges_e": {"C": -2.54, "H": -0.51, "O": -2.31, "Si": 1.8}}, "run_times": ["r²SCAN+rVV10 relaxation, perturbation theory with a field and Allen–Feldman sums in our DFT code (127 atoms): 966 s on 16 vCPUs (AMD EPYC)."]}